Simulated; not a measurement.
{"formula": "CuAu5Zn8", "space_group": "I-4", "property": "optical response and colour of a metal", "method": {"name": "r²SCAN", "program": "dft", "known_error": "In our tests on 21 metals, its reflectance near 633 nm missed the measured one by 4 percentage points in the median, but by 19 to 28 in copper, TiN and AuAl₂, and in an earlier test by 38 in VN."}, "notes": ["The spectrum is that of independent particles, without local fields or spin–orbit coupling. The free electrons' damping isn't calculated, but taken as 0.1 eV. The transitions between bands are smeared by 0.1 eV, and their lifetimes, which would smooth peaks and dips, are left out.", "A reflectance is a flat surface's at normal incidence, and the colour is that of its mirror reflection in daylight. They and ε are means over polarisations. The film is free-standing and has that mean ε, and the sunlight is AM1.5G. The sphere is far smaller than the wavelength, and a value for a range is a mean over photon energy.", "r²SCAN puts the filled d bands of Au too high, so any transitions from them begin too low, in a true metal by some tenths of an eV.", "The lowest plasmon is taken as the first energy at which ε₁ rises through zero with an ε₂ under 2, or under 5 if that zero is sharp. The strongest peak of energy loss can lie far higher. Over 8 eV ε₁ often grazes zero, so the plasmon can be many eV wide, and another zero could have counted. Its energy hasn't been tested against measurement."], "caution": "The crystal's structure or ground state is in some doubt; see the notes after the results.", "values": {"unscreened_plasma_energy_of_free_electrons_eV": 5.76, "least_unscreened_plasma_energy_over_polarisations_eV": 5.55, "polarisation_of_plasmon_and_onset": "along c", "lowest_plasmon_eV": 12.07, "interband_onset_eV": null, "reflectance_percent": {"450 nm": 76, "550 nm": 75, "633 nm": 77, "650 nm": 78}, "permittivity_at_633_nm": {"ε1": -22, "ε2": 20}, "interband_ε2": {"0.5 eV": 184, "0.75 eV": 97, "1 eV": 62, "1.25 eV": 42, "1.5 eV": 31, "2 eV": 19, "3 eV": 7.4, "5 eV": 4.0}, "plasmonic_quality_−ε1/ε2_at_633_nm": 1.1, "colour_CIELAB": {"L*": 90, "a*": 1, "b*": 0, "C*": 1}, "sunlight_absorbed_by_an_opaque_piece_percent": 20, "daylight_through_a_10_nm_film_percent": 19, "width_of_hyperbolic_range_eV": 0.0, "absorption_of_a_small_sphere_in_water_um2_per_um3": {"400 to 700 nm": 11, "700 to 1350 nm": 2.1}, "mean_interband_ε2_from_800_to_2500_nm": 73}, "structure": {"cell": {"a": 7.326, "c": 8.292}, "sites": [["Cu", "2a", 0, 0, 0], ["Au", "2c", 0, 0.5, 0.25], ["Au", "8g", 0.1268, 0.2219, 0.5794], ["Zn", "8g", 0.0921, 0.1606, 0.2507], ["Zn", "8g", 0.0733, 0.3221, 0.9064]], "relaxed_in": "r²SCAN", "starting_structure": "a calculated one from the Alexandria database"}, "ground_state": {"method": "r²SCAN", "program": "dft", "energy_above_hull_meV_per_atom": 94, "magnetic_order": "none"}, "notes_on_the_results": {"notes": ["The free electrons' plasma energy is 5.76 eV (5.5 across c and 6.2 along c). The plasmon is given for light polarised along c, where the crystal conducts best. With the transitions between bands, the lowest plasmon lies at 12.07 eV, where that polarisation's ε₁ rises through zero and ε₂, with the free electrons' part, is 1.5.", "For light polarised along c, the ε₂ of the transitions between bands is already over 1 at 0.3 eV, the lowest energy that is looked at, so no onset is given. A clear window, in which it stays under 1 just above the plasmon, is looked for only where the plasmon lies under 5 eV.", "At 633 nm, depending on the polarisation, it reflects 78% across c and 75% along c, a contrast of 3 points.", "The absorption of a small sphere of it in water has no strong, clear peak between 0.5 and 5 eV, but rises to 125 μm² per μm³ by 5 eV. The sphere's plasmon needs ε₁ near −3.5 and a small ε₂.", "The remaining notes are on the crystal's structure and ground state.", "The crystal's relaxation moved far from the starting structure."]}, "run_times": {"this_property": ["r²SCAN single point with independent-particle optics (14 atoms, 288 k-points, 144-point k-mesh for the optics, 175 bands, k·p interpolation between the k-points): 3.3 min on 4 vCPUs (Intel Xeon)."]}}